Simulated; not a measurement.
{"formula": "Na2SO3", "space_group": "P-3", "property": "relaxed structure and ground state", "method": {"name": "optB86b-vdW", "program": "VASP 6.6.1", "in_general": "The crystal is relaxed with density functional theory in VASP, a plane-wave PAW code, using optB86b-vdW, a nonlocal van der Waals functional, with spin. DFT starts from a learned potential's guess (PET-MAD or PET-OMat) where that lies near the starting structure, and from the starting structure too where the guess goes far. A few collinear magnetic orders are tried wherever a moment survives, and the relaxation keeps the starting symmetry unless such an order lowers it. All this is at 0 K, for perfectly ordered crystals, without zero-point energy, spin–orbit coupling or a Hubbard U. VASP gives the energies, forces and stresses, and our own optimiser moves the atoms and the cell, with the stress corrected for the finite cutoff."}, "values": {"volume_Å3_per_atom": 13.16, "density_g_per_cm3": 2.65, "formation_energy_eV_per_atom": -1.786, "band_gap_eV": 4.91, "least_direct_gap_eV": 5.19, "magnetic_order": "none"}, "structure": {"cell": {"a": 5.479, "c": 6.074}, "sites": [["Na", "1a", 0, 0, 0], ["Na", "1b", 0, 0, 0.5], ["Na", "2d", "1/3", "2/3", 0.157], ["S", "2d", "1/3", "2/3", 0.6617], ["O", "6g", 0.1173, 0.3809, 0.7659]], "relaxed_in": "optB86b-vdW", "starting_structure": "a calculated one from the Materials Project", "before_relaxation": {"space_group": "P-3", "cell": {"a": 5.523, "c": 6.199}, "sites": [["Na", "1a", 0, 0, 0], ["Na", "1b", 0, 0, 0.5], ["Na", "2d", "1/3", "2/3", 0.1659], ["S", "2d", "1/3", "2/3", 0.6649], ["O", "6g", 0.1208, 0.3823, 0.7652]]}}, "notes_on_the_results": {"notes": ["Relaxed Na₂SO₃: space group P-3, 12 atoms in the primitive cell, 13.16 Å³ per atom, 2.65 g/cm³", "Neighbours: Na1 has 6 O at 2.33 Å [NaO₆ octahedron, angles 87 to 93°]. Na2 has 6 O at 2.46 Å [NaO₆ octahedron, angles 81 to 99°]. Na3 has 6 O (3 at 2.40 and 3 at 2.76 Å) and 2 S at 3.01 and 3.07 Å [3 more O at 3.18 Å]. S has 3 O at 1.55 Å and 2 Na at 3.01 and 3.07 Å. O has 1 S at 1.55 Å and 4 Na (3 at 2.33 to 2.46 and 1 at 2.76 Å). The shortest Na–Na distance is 3.04 Å.", "Formation energy: −1.786 eV per atom, from bcc Na (space group Im-3m), orthorhombic S₈ (space group Fddd) and O₂ molecules.", "Magnetism: no moments survive from a start with parallel spins.", "Band gap (optB86b-vdW): 4.91 eV, indirect, from A to a point near k = (0.33, 0.33, 0.13). The least direct gap is 5.19 eV, at a point near k = (0.29, 0.31, 0.14). Here k is in the reciprocal axes of the conventional cell."]}, "run_times": {"this_calculation": ["VASP, optB86b-vdW single point, 2 runs (12 atoms): 34 s (36 k-points, spin-polarised, light settings) and 51 s (150 k-points) on 16 vCPUs (AMD EPYC).", "The learned potential PET-OMat, finite-difference Hessian to precondition DFT's relaxation (12 atoms): 9 s on 4 vCPUs (AMD EPYC).", "VASP, optB86b-vdW relaxation (12 atoms, 36 k-points, 3 steps): 85 s on 16 vCPUs (AMD EPYC).", "VASP, optB86b-vdW single point with band energies, 4 runs (12 atoms, 72 k-points): from 29 s (bands at 15 k-points) to 1.7 min (bands at 160 k-points) on 16 vCPUs (AMD EPYC), summing to 4.0 min.", "Together these used 1.8 vCPU-hours."]}}